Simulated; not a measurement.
{"formula": "EuAg4In8", "space_group": "I4/mmm", "property": "relaxed structure and formation energy", "method": {"name": "r²SCAN", "program": "dft", "known_error": "On alloys and other crystals with few anions or none in our tests, it missed measured formation enthalpies by 0.05 eV per atom and volumes by 1.5% on average. Its competing phases and elements may have used any of our builds. Put on one zero, their energies agreed within 0.13 meV per atom in nine of ten, but about one magnetic run in fifty ended in another state."}, "notes": ["The hull is built from a list of measured and predicted phases of these elements, in the same method. Most of those were relaxed by a learned potential and then loosely by DFT, which in a few left the potential's cell as it was.", "In our tests the cohesive energies of 22 transition metals missed by 0.4 eV per atom on average, and a compound carries its elements' errors in proportion.", "The states at the Fermi level are averaged over about 0.1 eV.", "A label such as In1 counts that element's sites, in the structure's order.", "The formation energy is relative to distorted bcc Eu (antiferromagnetic in r²SCAN), fcc Ag and tetragonal In.", "r²SCAN puts Eu's filled 4f levels too high, which narrows the gap of a compound of divalent Eu or closes it, and its volume can be 5% too small.", "r²SCAN can choose the wrong magnetic order in a metal."], "caution": "Some of these results are doubtful; see the notes after them.", "structure": {"cell": {"a": 10.027, "c": 5.876}, "sites": [["Eu", "2a", 0, 0, 0], ["Ag", "8f", 0.25, 0.25, 0.25], ["In", "8i", 0.3459, 0, 0], ["In", "8j", 0.2845, 0.5, 0]], "relaxed_in": "r²SCAN", "before_relaxation": {"source": "a calculated one from the Materials Project", "space_group": "I4/mmm", "cell": {"a": 10.637, "c": 6.217}, "sites": [["Eu", "2a", 0, 0, 0], ["Ag", "8f", 0.25, 0.25, 0.25], ["In", "8i", 0.347, 0, 0], ["In", "8j", 0.2878, 0.5, 0]]}}, "values": {"formation_energy_eV_per_atom": -0.18, "energy_above_hull_meV_per_atom": 27, "cohesive_energy_eV_per_atom": 2.71, "band_gap_eV": 0.0, "states_at_fermi_level_per_eV_per_atom": 0.31, "unenhanced_sommerfeld_coefficient_mJ_per_K2_per_mol_of_atoms": 0.73, "density_g_per_cm3": 8.44, "volume_Å3_per_atom": 22.72, "magnetic_order": "antiferromagnetic", "kind_of_order_is_decided_in_this_method": false, "net_moment_μB_per_formula_unit": 0.0, "dimensions_of_bonding": 3, "is_polar": false, "nearest_neighbours_Å": {"Ag–In": 2.93, "Eu–In": 3.47}, "neighbours": {"Eu": "12 In (4 at 3.47 and 8 at 3.65 Å) and 8 Ag at 3.84 Å", "Ag": "8 In (4 at 2.93 and 4 at 3.06 Å), 2 Ag at 2.94 Å and 2 Eu at 3.84 Å [icosahedron]", "In1": "4 Ag at 3.06 Å, 9 In (5 at 3.09 to 3.24 and 4 at 3.66 Å) and 1 Eu at 3.47 Å", "In2": "4 Ag at 2.93 Å, 6 In (2 at 3.06, 2 at 3.22 and 2 at 3.24 Å) and 2 Eu at 3.65 Å [distorted icosahedron]"}, "lowest_mixture_of_other_formulas": [{"formula": "AgIn2", "space_group": "Fm-3m", "share_of_atoms": 0.404, "formation_energy_eV_per_atom": -0.066, "structure_is_by_analogy": true}, {"formula": "EuAgIn4", "space_group": "Cmcm", "share_of_atoms": 0.346, "formation_energy_eV_per_atom": -0.364, "structure_is_by_analogy": true}, {"formula": "EuAg6In6", "space_group": "Immm", "share_of_atoms": 0.25, "formation_energy_eV_per_atom": -0.218, "structure_is_by_analogy": true}], "energy_above_that_mixture_meV_per_atom": 27}, "measured": ["Measured at an unlisted temperature: a = 9.794 Å and c = 5.749 Å (Subbarao et al., Journal of Solid State Chemistry, 2015; COD 1561974). The relaxed volume is 7.1% larger. In the measured cell, the relaxed fractional coordinates put every atom within 0.04 Å of its measured place.", "The measured magnetic order is antiferromagnetic, down to 2 K, by magnetic susceptibility, on ground single crystals (Subbarao et al., Journal of Solid State Chemistry, 2015).", "The measured Néel temperature is about 5.4 K, by magnetic susceptibility, on ground single crystals (Subbarao et al., Journal of Solid State Chemistry, 2015).", "A real order can be non-collinear, or repeat over a longer distance than any of the few arrangements that are calculated."], "notes_on_the_results": {"notes": ["DFT reaches this structure both by itself and after a learned potential has taken the relaxation's first steps. No distortion of lower symmetry was looked for, except any that an order of spins or orbitals brings, so the crystal may be unstable against one.", "The AgIn₂ in the mixture lies 19 meV per atom below a measured form, which is in space group I4/mcm (COD 1509415).", "Another structure of this formula, a measured one (COD 1509871) in space group P6/mmm, lies 1 meV per atom below the crystal, which counts as a tie, and has nearly the same volume.", "The relaxed crystal is itself among the listed phases, one from the Materials Project, and the Materials Project or the COD lists a sample in its space group.", "The magnetic order is undecided, since the lowest states are too close to rank with confidence."]}, "run_times": {"relaxation_and_ground_state": ["r²SCAN single point, 4 runs (13 atoms, spin-polarised): from 15 s (32 k-points) to 22 s (108 k-points, light settings) on 4 vCPUs (AMD EPYC), summing to 79 s.", "r²SCAN single point, 6 runs (spin-polarised): from 10 s (13 atoms, 6×6×6 k-mesh, light settings) to 55 s (26 atoms, 160 k-points) on 16 vCPUs (AMD EPYC), summing to 2.6 min.", "r²SCAN relaxation, 5 runs (spin-polarised): from 12 s (13 atoms, 48 k-points, 4 steps) to 92 s (26 atoms, 160 k-points, 4 steps) on 16 vCPUs (AMD EPYC), summing to 2.7 min.", "r²SCAN single point with band energies (26 atoms, 160 k-points, bands at 78 k-points, spin-polarised): 1.8 min on 16 vCPUs (AMD EPYC).", "Together these used 2.0 vCPU-hours."]}}